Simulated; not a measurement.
{"formula": "Zn2Ge2As3P", "space_group": "C2", "property": "point defect", "of": {"defect": "Sb on Ge's site"}, "method": {"name": "HSE06 supercell at one k-point, with the atoms held where r²SCAN left them after a search in PBEsol, and corrected for its size", "program": "VASP 6.6.1, with our DFT code for the band gap and the permittivities, and pydefect 0.10.1 for the correction", "known_error": "Twenty donors' levels were 0.13 eV from measured ones on average, but the eight deeper than 0.1 eV were 0.3 off and the worst 1.2."}, "notes": ["Charges from +1 to −3 were calculated, in a supercell of 48 atoms whose images lie 10.5 Å apart. There, at one mean-value k-point, away from Γ, VASP relaxed 16 defect structures with PBEsol, and then, with r²SCAN, the best at each charge that the defect held. A relaxation stops, often at its first step in the second functional, once it is predicted to gain under 4 meV more in the first or 8 meV in the second, and that gain is counted. One that runs out of steps may have up to 50 meV left. The size correction (after Kumagai and Oba) uses a static permittivity of 14.0 to 14.5 by axis.", "Only the nearest neighbours are listed, so longer bonds may be left out."], "structure": {"cell": {"a": 12.393, "b": 5.625, "c": 5.605, "beta": 116.63}, "sites": [["Zn", "4c", 0.1208, 0, 0.8612], ["Ge", "4c", 0.1236, 0.4862, 0.3786], ["As", "2a", 0, 0.7392, 0], ["As", "4c", 0.2499, 0.2404, 0.2488], ["P", "2b", 0, 0.2484, 0.5]], "relaxed_in": "r²SCAN", "starting_structure": "a calculated one from the Open Quantum Materials Database"}, "values": {"host_band_gap_eV": 1.35, "stable_charges": [1, 0], "transition_levels": [{"charges": "+1/0", "above_valence_band_eV": 1.3, "below_conduction_band_eV": 0.05}]}, "ground_state": {"method": "r²SCAN", "program": "our DFT code", "energy_above_hull_meV_per_atom": 3, "magnetic_order": "none"}, "notes_on_the_results": {"notes": ["VASP then ran HSE06 on three of the defect's structures and on the perfect cell, with the atoms held. Those are the states that were stable in r²SCAN or might become so, and the hybrid hasn't tested any other charge. The valence-band top is the perfect cell's highest level, moved by r²SCAN's step from its k-point to the true top, and the gap of 1.4 eV is HSE06's by our DFT code.", "As the Fermi level rises through the gap, the defect's charge goes from +1 to 0. (+1/0) lies 1.30 eV above the valence-band top and 0.05 eV below the conduction-band bottom. No negative state was found to be stable in the gap (though the crossing (0/−1) lies only 0.13 eV inside the conduction band).", "Counting from the valence-band top, the study from r²SCAN's energies, in the same gap, has (+1/0) at 1.13 eV.", "At a charge of +1, it has 1 P at 2.50 Å and 3 As at 2.60 Å, where Ge had 1 P at 2.35 Å and 3 As at 2.44 Å. At a charge of 0, with one unpaired electron and 71% of the atoms' spin on one P, two As and one Sb, it has 1 P at 2.60 Å and 3 As at 2.65 Å, where Ge had 1 P at 2.35 Å and 3 As at 2.44 Å.", "The remaining notes are on the crystal's structure and ground state.", "At its size, the gap in r²SCAN is typically 20 to 40% too narrow, by our tests, and can be under half the real one."]}, "run_times": {"this_property": ["Our DFT code, r²SCAN single point (8 atoms, 48 k-points): 7 s on 4 vCPUs (AMD EPYC).", "Our DFT code, HSE06 single point with band energies (8 atoms, 5×5×5 k-mesh, bands at 3 k-points): 2.2 min on 16 vCPUs (AMD EPYC).", "Our DFT code, r²SCAN single point with band energies (8 atoms, 5×5×5 k-mesh, bands at 4 k-points): 10 s on 4 vCPUs (AMD EPYC).", "Our DFT code, r²SCAN DFPT Γ-point phonons, permittivity and Born charges with their ground state (8 atoms, 128 k-points, 432-point k-mesh for the density and further k-points of its own for the field's response): 2.5 min on 16 vCPUs (AMD EPYC).", "pydefect, finite-size charge corrections, 23 runs: 2 to 3 s each on 4 vCPUs, summing to 52 s.", "Its runs, timed or not, include those on the perfect crystal, and the semilocal search for the defect's structures."]}}